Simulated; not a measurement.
{"formula": "CsEuSiS4", "space_group": "P2_12_12_1", "property": "vacancy", "of": {"defect": "Eu vacancy", "charge": 0}, "method": {"name": "r²SCAN+rVV10 supercell, relaxed in a fixed cell", "program": "dft", "known_error": "In 25 pure metals the vacancy's energy was 0.3 eV from the measured one on average and up to 1.1 eV off, and five vacancies other than O's in compounds with a gap were 0.2 to 1.1 eV too low; no alloy or metallic compound was checked, and of magnetic compounds only two oxides, whose O vacancies were 0.3 and 0.9 eV too high."}, "notes": ["Only the neutral defect was calculated, though in a crystal with a gap a charged one may cost less.", "The remaining notes are on the crystal's structure and ground state.", "r²SCAN puts Eu's filled 4f levels too high, which narrows the gap of a compound of divalent Eu or closes it, and its volume can be 5% too small. It also binds trivalent Eu too weakly, by about 0.6 eV for each Eu atom beyond its usual error, in our test against measurement.", "Beside the open 4f shell of trivalent Ce, Eu or Yb, the gap in r²SCAN+rVV10 usually opens at the 4f levels, and was 4 to 8 times too narrow in our tests on five oxides.", "r²SCAN+rVV10 can choose the wrong magnetic order, or give one to a crystal that really has none."], "caution": "The crystal's structure or ground state is in some doubt; see the notes after the results.", "structure": {"cell": {"a": 6.466, "b": 6.761, "c": 17.56}, "sites": [["Cs", "4a", -0.0094, 0.0098, 0.0324], ["Eu", "4a", 0.2118, 0.529, 0.7254], ["Si", "4a", 0.2152, 0.0192, 0.3357], ["S", "4a", 0.0432, 0.5169, 0.0915], ["S", "4a", 0.0674, 0.7514, 0.8569], ["S", "4a", 0.1116, 0.2467, 0.8468], ["S", "4a", 0.113, 0.0689, 0.2223]], "relaxed_in": "r²SCAN+rVV10", "starting_structure": "a measured one from the Crystallography Open Database"}, "values": {"formation_energy_with_its_atom_put_in_its_element_eV": null, "element_as": null, "change_of_net_moment_muB": null}, "ground_state": {"method": "r²SCAN+rVV10", "program": "dft", "energy_above_hull_meV_per_atom": 0, "magnetic_order": "ferromagnetic", "kind_of_order_is_decided_in_this_method": false}, "notes_on_the_results": {"notes": ["Its energy isn't settled. Of the 91 atoms over 5.1 Å away, it moves 5 by more than the 0.5 Å that is allowed. The largest such move is S's 1.04 Å, so the supercell may be too small for it, or the crystal unstable. In a supercell of 112 atoms that repeats every 13.5 Å, the calculation gave 6.34 eV for the vacancy, against distorted bcc Eu (space group Cmme, antiferromagnetic in r²SCAN+rVV10). That is after 0.20 eV was taken off, by an estimate, for electrons or holes that crowd the bands. The cell's net moment changed by −3.00 μB. A lone vacancy's energy in this crystal may be very different, so nothing here counts as a value. A learned potential (PET-OMat) gave DFT its first guess. Eight further starting structures for DFT had a new bond between two of the vacancy's anions, or one anion moved into the empty site. Those gave no clearly lower form.", "The remaining notes are on the crystal's structure and ground state.", "Learned potentials relaxed some other structures of this formula and put them higher, and DFT didn't calculate them, so one may still be lower.", "Its Eu has a moment of about 6 μB, which marks it as trivalent, or nearly so. The real trivalent ion has no moment in its ground state, since its orbital moment, which is left out here, cancels its spin. r²SCAN+rVV10 also puts its one empty majority-spin 4f level at or just above the Fermi level, which closes any real gap or makes it far too narrow.", "The magnetic order is undecided, since the lowest states are too close to rank with confidence."]}, "run_times": {"this_property": ["The learned potential PET-OMat, relaxations of a supercell with a vacancy (111 atoms, 1 defect position): 3.8 min on 16 vCPUs (AMD EPYC).", "r²SCAN+rVV10 relaxation in a fixed cell, 11 runs (4 k-points, spin-polarised): from 4.0 min (111 atoms, 7 steps) to 8.8 min (111 atoms, 19 steps) on 16 vCPUs, summing to 74 min.", "r²SCAN+rVV10 single point, 14 runs (spin-polarised): from 35 s (28 atoms, 16 k-points) to 15 min (111 atoms, 3×3×3 k-mesh) on 16 vCPUs, summing to 42 min.", "Together these used 32 vCPU-hours.", "Its runs, timed or not, include those on the perfect crystal, but not any shared ones behind its element's energy."]}}